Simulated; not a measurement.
{"formula": "In3VO7", "space_group": "Cmcm", "property": "effective masses", "method": {"name": "r²SCAN without spin–orbit coupling or phonons, as the bare bands' conductivity masses, averaged over each edge's carriers at 300 K", "program": "The DFT code and BoltzTraP2 26.3.1", "known_error": "In our tests against HSE06 with spin–orbit coupling, r²SCAN's mean masses were 8% off for the electrons of 12 semiconductors and 13% off for the holes of nine, which were mostly too light."}, "notes": ["A carrier's mass is the harmonic mean over directions.", "The distance to the next band is the least at one k-point, among the states within 0.1 eV of the edge.", "Coordinates of k are in the reciprocal axes of the conventional cell.", "The remaining notes are on the crystal's structure and ground state.", "The gap in r²SCAN is typically 20 to 30% too narrow, by our tests."], "values": {"electron_mass_mₑ": 1.5, "electron_masses_by_direction_mₑ": {"along c": 0.82, "along a": 1.9, "along b": 3.6}, "electron_density_of_states_mass_mₑ": 1.7, "effective_density_of_conduction_states_at_300_K_per_cm3": 5.8e+19, "conduction_bottom_at": "zone-boundary point k = (1, 0, 0)", "distance_to_the_next_conduction_band_eV": 0.09, "hole_mass_mₑ": 1.8, "hole_masses_by_direction_mₑ": {"along a": 1.2, "along c": 2.1, "along b": 2.9}, "hole_density_of_states_mass_mₑ": 2.8, "effective_density_of_valence_states_at_300_K_per_cm3": 1.2e+20, "valence_top_at": "near k = (0, 0, 0.42)", "distance_to_the_next_valence_band_eV": 0.0}, "structure": {"cell": {"a": 10.263, "b": 7.384, "c": 6.953}, "sites": [["In", "4c", 0, 0.4403, 0.25], ["In", "8d", 0.25, 0.25, 0], ["V", "4c", 0, 0.9779, 0.25], ["O", "4a", 0, 0, 0], ["O", "8e", 0.3652, 0, 0], ["O", "8g", 0.1268, 0.1952, 0.25], ["O", "8g", 0.1326, 0.8257, 0.25]], "relaxed_in": "r²SCAN", "starting_structure": "a calculated one from the Alexandria database"}, "ground_state": {"method": "r²SCAN", "program": "dft", "energy_above_hull_meV_per_atom": 66, "magnetic_order": "none"}, "run_times": {"this_property": ["r²SCAN single point with band energies, 5 runs (22 atoms, 36 k-points): from 9 s (bands at 42 k-points) to 21 s (bands at 320 k-points) on 16 vCPUs (AMD EPYC), summing to 89 s.", "r²SCAN single point with band energies (22 atoms, 36 k-points, bands at 1 k-point): 10 s on 4 vCPUs (AMD EPYC).", "BoltzTraP2, band interpolation and Boltzmann transport (22 atoms, 7 bands, 496 irreducible k-points): 6 s on 4 vCPUs (AMD EPYC).", "Together these used 25 vCPU-minutes."]}}